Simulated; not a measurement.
{"formula": "Sr8AuP5", "space_group": "I-4", "property": "spin–orbit splittings at the band edges", "method": {"name": "r²SCAN with spin–orbit coupling", "program": "dft", "known_error": "In our tests on 11 semiconductors with no atom heavier than tellurium, r²SCAN's split-off energies were typically 5% under the measured ones (in Carrier and Wei, arXiv:cond-mat/0403409), while its gaps are usually too narrow, and its spin splittings have had only one test against measurement (Sakano et al., arXiv:1205.3005)."}, "notes": ["The bands, and so the gap, were made self-consistent with spin–orbit coupling, with no atom moved.", "Coordinates of k are in the reciprocal axes of the conventional cell.", "The remaining notes are on the crystal's structure and ground state.", "The gap in r²SCAN+rVV10 is typically 20 to 30% too narrow, by our tests.", "With spin–orbit coupling a gap in r²SCAN+rVV10 is usually too narrow, so it needn't be nearer the real one than the gap without."], "structure": {"cell": {"a": 9.293, "c": 9.204}, "sites": [["Sr", "8g", 0.069, 0.1896, 0.3162], ["Sr", "8g", 0.0746, 0.3327, 0.9431], ["Au", "2a", 0, 0, 0], ["P", "2c", 0, 0.5, 0.25], ["P", "8g", 0.1333, 0.2525, 0.6293]], "relaxed_in": "r²SCAN+rVV10", "starting_structure": "a calculated one from the Alexandria database"}, "values": {"r²SCAN_gap_without_the_coupling_eV": 1.28, "r²SCAN_gap_with_the_coupling_eV": 1.07, "valence_top_at": "near k = (0.25, 0, 0)", "conduction_bottom_at": "zone-boundary point k = (0.5, 0.5, 0.5)", "valence_spin_splitting_meV": 33, "conduction_spin_splitting_meV": 150}, "ground_state": {"method": "r²SCAN+rVV10", "program": "dft", "energy_above_hull_meV_per_atom": 0, "magnetic_order": "none"}, "notes_on_the_results": {"notes": ["Without the coupling, the conduction edge at the zone-boundary point k = (0.5, 0, 0.5) has three levels within 644 meV. With it, the second pair of levels there lies 521 meV higher than the first, and the third 842 meV higher. The closest fit to one threefold level has a split-off energy of 477 meV. That doesn't count as a value, since levels so far apart may be unrelated, and fit by chance.", "Without the coupling, the valence edge isn't a threefold level that lies clear of the other bands, so it gets no split-off energy.", "Spins at the valence edge: the band's two branches lie 33 meV apart. The edge lies 0.169 Å⁻¹ from Γ, where time reversal makes them meet, and 55 meV higher than the band there. That is more than the splitting, so the edge has been moved by something else, and no linear coefficient describes it.", "Spins at the conduction edge: the band's two branches lie 146 meV apart, with their spins along [0 0 1]. The edge is a valley away from the k-points at which time reversal makes them meet, so it has no linear coefficient. Of such points the band comes nearest to the edge at the zone-boundary point k = (0.5, 0, 0.5), 50 meV higher, near which its branches part by 2αk, with α of 0.91 eV Å roughly along [0 0 1], 0.27 roughly along [0 1 0], and next to nothing at right angles to both."]}, "run_times": {"this_property": ["r²SCAN single point, 2 runs (14 atoms): 11 s (3×3×3 k-mesh) and 22 s (96 k-points) on 4 vCPUs (AMD EPYC).", "r²SCAN single point with band energies, 2 runs (14 atoms, 3×3×3 k-mesh): 13 s (bands at 48 k-points) and 15 s (bands at 59 k-points) on 16 vCPUs (AMD EPYC).", "r²SCAN single point with band energies (14 atoms, 3×3×3 k-mesh, bands at 17 k-points): 22 s on 4 vCPUs (AMD EPYC).", "r²SCAN+SOC single point with band energies (14 atoms, 3×3×3 k-mesh, with a search for the band edges over many further k-points): 43 s on 16 vCPUs (AMD EPYC).", "Together these used 23 vCPU-minutes."]}}